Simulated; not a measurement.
{"formula": "Mg3Cr2Al18", "space_group": "Fd-3m", "property": "magnetic ordering temperature, exchange couplings and magnons", "method": {"name": "r²SCAN linear response, with a classical Monte Carlo", "program": "The DFT code and UppASD 6.0.2"}, "notes": ["The spins are turned slightly, with all the electrons free to relax, and the energy is mapped on E = −Σ J e·e over pairs of unit vectors, so a positive J favours parallel spins.", "The Curie–Weiss temperature is much rougher than an ordering temperature, and can have the wrong sign where couplings compete.", "A coupling's neighbours are the number of such pairs that an atom of its first site has, on average.", "The remaining notes are on the crystal's structure and ground state.", "r²SCAN can give a metal moments that are too large, or that the real one lacks, and can choose the wrong order."], "caution": "Some of these results are doubtful; see the notes after them.", "structure": {"origin_choice": 2, "cell": {"a": 14.408}, "sites": [["Mg", "8a", 0.125, 0.125, 0.125], ["Mg", "16c", 0, 0, 0], ["Cr", "16d", 0.5, 0.5, 0.5], ["Al", "48f", 0.4879, 0.125, 0.125], ["Al", "96g", 0.058, 0.058, 0.3263]], "relaxed_in": "r²SCAN", "starting_structure": "a calculated one from the Materials Project"}, "values": {"curie_temperature_K": 252, "mean_field_temperature_K": 320, "curie_weiss_temperature_K": 320, "model_keeps_the_order": true, "magnon_bandwidth_meV": 183, "mean_spins_with_what_they_induce_μB": {"Cr": 1.45}, "chief_couplings": [{"pair": "Cr–Cr", "distance_Å": 5.09, "neighbours": 6, "J_meV": 11.0}, {"pair": "Cr–Cr", "distance_Å": 8.82, "neighbours": 12, "J_meV": -1.7}, {"pair": "Cr–Cr", "distance_Å": 10.19, "neighbours": 6, "J_meV": 3.9}, {"pair": "Cr–Cr", "distance_Å": 10.19, "neighbours": 6, "J_meV": -0.2}, {"pair": "Cr–Cr", "distance_Å": 13.48, "neighbours": 24, "J_meV": 0.8}, {"pair": "Cr–Cr", "distance_Å": 17.65, "neighbours": 12, "J_meV": -0.8}, {"pair": "Cr–Cr", "distance_Å": 17.65, "neighbours": 6, "J_meV": 0.3}, {"pair": "Cr–Cr", "distance_Å": 17.65, "neighbours": 6, "J_meV": 0.0}]}, "ground_state": {"method": "r²SCAN", "program": "dft", "energy_above_hull_meV_per_atom": 0, "magnetic_order": "ferromagnetic"}, "notes_on_the_results": {"notes": ["In this calculation it is a metal.", "All of one atom's couplings add up to: Cr +82.8 meV. The model fades them out between 12 and 24 Å, and each sum is of the faded ones, though the chief couplings are given whole.", "In the model this order is stable against every small turn, so no spiral, canting or other order lies lower.", "The magnons are from linear spin-wave theory without anisotropy, and the stiffness D of ħω = Dq² is 1180 meV Å². That is an exchange stiffness A of 3.7 pJ/m. But the long waves depend too much on distant couplings for that to be given as a value. The higher magnons would be broadened by the electrons' spin flips.", "The response is on a k-mesh of 125 points, with a smearing of 0.1 eV.", "A metal's distant couplings converge slowly. In our test on 142 metals of up to 16 atoms, by the force theorem, a k-mesh 1.5 times as fine, with the couplings faded out by 36 Å, changed the mean-field temperature by a median 1%. It changed those stiffnesses and magnon speeds that we would give as values by a median 3%, and one in ten by over 14%, and it reversed the order's stability against small turns in 9 of the metals."]}, "run_times": {"this_property": ["r²SCAN single point (46 atoms, 3×3×3 k-mesh, spin-polarised, light settings): 9 s on 16 vCPUs (AMD EPYC).", "r²SCAN single point with exchange couplings (46 atoms, 5×5×5 k-mesh, spin-polarised): 15 min on 16 vCPUs (Intel Xeon).", "UppASD, classical Heisenberg Monte Carlo temperature scan with the model's ground state and spin waves (4 spins and 612 couplings per cell, supercells of some thousands of spins): 4.1 min on 2 vCPUs (AMD EPYC).", "Together these used 4.3 vCPU-hours."]}}